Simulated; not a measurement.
{"formula": "Ti8NiBi2", "space_group": "C2/m", "property": "altermagnetism and spin splitting", "method": {"name": "r²SCAN", "program": "dft", "known_error": "Its classing of a given order agreed with a second analysis for all 137 antiferromagnets in our tests, so it is as sure as the calculated order and structure."}, "notes": ["The values leave out spin–orbit coupling.", "The remaining notes are on the crystal's structure and ground state.", "r²SCAN can give a metal moments that are too large, or that the real one lacks, and can choose the wrong order."], "caution": "The crystal's structure or ground state is in some doubt; see the notes after the results.", "values": {"is_altermagnet": false, "largest_spin_moment_within_a_sphere_μB": 0.8}, "structure": {"cell": {"a": 15.166, "b": 4.742, "c": 5.42, "beta": 91.95}, "sites": [["Ti", "4i", 0.0803, 0, 0.575], ["Ti", "4i", 0.1517, 0, 0.124], ["Ti", "4i", 0.2686, 0, 0.6516], ["Ti", "4i", 0.4572, 0, 0.7276], ["Ni", "2a", 0, 0, 0], ["Bi", "4i", 0.3466, 0, 0.1812]], "relaxed_in": "r²SCAN", "starting_structure": "a calculated one from the Alexandria database"}, "ground_state": {"method": "r²SCAN", "program": "dft", "energy_above_hull_meV_per_atom": 80, "magnetic_order": "antiferromagnetic", "kind_of_order_is_decided_in_this_method": false}, "notes_on_the_results": {"notes": ["In the calculated order, spins are parallel out to 2.54 Å, and opposed in all of the Ti1–Ti3 pairs at 2.87 Å and in none of the Ti3–Ti3 pairs at 2.93 Å. That leaves out the Ti atoms with smaller moments. An element's sites are numbered as they come in the structure. The real crystal's pattern can be another.", "It isn't an altermagnet, since a translation takes one spin's atoms to the other's, which makes the two spins' bands the same at every k-point. None of the orders that were searched is one.", "The remaining notes are on the crystal's structure and ground state.", "The magnetic order is undecided, since the lowest states are too close to rank with confidence."]}}